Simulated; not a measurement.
{"formula": "Hf3MnFe2", "space_group": "P4/mmm", "property": "altermagnetism and spin splitting", "method": {"name": "r²SCAN", "program": "dft", "known_error": "Its classing of a given order agreed with a second analysis for all 137 antiferromagnets in our tests, so it is as sure as the calculated order and structure."}, "notes": ["In the calculated order, spins are opposed in all of the Fe–Fe pairs at 3.12 Å and in none at 3.17 Å. The real crystal's pattern can be another.", "The values leave out spin–orbit coupling.", "The remaining notes are on the crystal's structure and ground state.", "r²SCAN puts the magnetic metals Cr, Fe and Co too low in energy beside many of their compounds, so one that has been made can seem unstable, most of all where that element is among its competing phases.", "r²SCAN can give a metal moments that are too large, or that the real one lacks, and can choose the wrong order."], "caution": "The crystal's structure or ground state is in some doubt; see the notes after the results.", "values": {"is_altermagnet": false, "largest_spin_moment_within_a_sphere_μB": 2.9}, "structure": {"cell": {"a": 3.171, "c": 9.566}, "sites": [["Hf", "1a", 0, 0, 0], ["Hf", "2g", 0, 0, 0.3225], ["Mn", "1d", 0.5, 0.5, 0.5], ["Fe", "2h", 0.5, 0.5, 0.1631]], "relaxed_in": "r²SCAN", "starting_structure": "a calculated one from the Alexandria database"}, "ground_state": {"method": "r²SCAN", "program": "dft", "energy_above_hull_meV_per_atom": 86, "magnetic_order": "antiferromagnetic"}, "notes_on_the_results": {"notes": ["It isn't an altermagnet, since a translation takes one spin's atoms to the other's, which makes the two spins' bands the same at every k-point. None of the orders that were searched is one.", "The remaining notes are on the crystal's structure and ground state.", "Against the structure on which the magnetic orders were first compared, the lowest one's relaxation strains the crystal by up to 2.0% and shifts atoms by up to 0.04 Å."]}}